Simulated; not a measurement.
{"formula": "Ba3Ga2Si3", "space_group": "Cmcm", "property": "band gap", "method": {"name": "HSE06, without phonons or spin–orbit coupling", "program": "dft", "known_error": "In our tests HSE06 closed several narrow gaps, of up to 0.3 eV, and an optical one of 0.75 eV. A zero can also be false where the real crystal has a lower symmetry."}, "values": {"band_gap_eV": 0.0}, "structure": {"cell": {"a": 4.314, "b": 12.512, "c": 16.48}, "sites": [["Ba", "4c", 0, 0.0072, 0.25], ["Ba", "8f", 0, 0.333, 0.0943], ["Ga", "8f", 0, 0.3799, 0.6168], ["Si", "4c", 0, 0.7219, 0.25], ["Si", "8f", 0, 0.0644, 0.0521]], "relaxed_in": "r²SCAN", "starting_structure": "a calculated one from the Alexandria database"}, "ground_state": {"method": "r²SCAN", "program": "dft", "energy_above_hull_meV_per_atom": 98, "band_gap_eV": 0.0, "magnetic_order": "none"}, "run_times": {"this_property": ["HSE06 single point with band energies (16 atoms, 54 k-points, bands at 11 k-points): 57 s on 32 vCPUs (Intel Xeon)."]}}